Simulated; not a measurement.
{"property": "segregation of a dopant, solute or vacancy to a planar fault", "host": "Au", "host_structure": "fcc", "fault": "coherent twin boundary on (1 1 1)", "guest": "Os on a site of Au", "series": ["Guests on sites of Au at the coherent twin boundary on (1 1 1) in fcc Au"], "definition": "A segregation energy is that of the cell with the guest at a site, less that with it at the reference, 7.2 Å from the fault's middle. A negative one means that the fault binds the guest.", "method": "r²SCAN, with plane waves and PAW, in a fixed periodic cell of 168 sites, in which the faults lie 17 Å apart and the guest 10.1 Å from its images. The learned potential PET-MAD, which knows no charge, relaxed 12 starts, with the guest or its neighbours pushed off each site. r²SCAN relaxed every atom, from each ideal site, keeping each start's symmetry. The plane waves faded out smoothly about a cutoff of 540 eV, with Gaussian smearing of 0.2 eV, and energies are taken to zero width. It was relaxed on 4×4×1 k-points, and its energy is on 6×6×2. The DFT code's search for lower electronic states ran on each final structure, on the coarser mesh, and included magnetic ones. PBEsol and RPBE repeated the main sites as single points on r²SCAN's structures, at 330 and 330 eV. The structures were scaled by 0.990 for PBEsol and 1.018 for RPBE, which brings the pure host to that functional's own volume. There is no spin–orbit coupling, and no vibration or temperature. Neighbours are listed out to 3.56 Å, or to 1.22 times the nearest one's distance if that is more.", "known_errors": "No segregation energy has been checked directly. The changes that they imply in an intrinsic fault's energy missed their check against four measured alloys of Cu and Ag, with 5 to 10% of solute: all fell, as measured, but the median error was 75% (8 mJ/m²), and the three of Cu fell too far. Wider or longer cells, or denser k-meshes, moved the energies of ten substitutional solutes in nonmagnetic elemental metals by 0.005 eV (5%) on average, and at most by 0.02. Larger cells weren't tried in compounds. A search with three times the starts and no symmetry changed one of 13 cases drawn at random, none of them an interstitial, by over 0.01 eV. That was Ni in TiN, by 0.06, which can leave its site in several directions. A metal's expansion is an estimate, corrected by the finer mesh's stress and a guessed stiffness, and can differ by 0.05 Å from its relaxed structure's.", "doubts": ["Some of these results are doubtful; see the notes after them."], "segregation_energy_on_the_site_nearest_the_fault's_middle_eV": {"r2SCAN": 0.079, "PBEsol": 0.088, "RPBE": 0.065}, "agreement": "The methods agree on the sign. They span 0.023, or 30% of their mean size.", "lowest_site_near_the_fault": {"height_ang": -2.39, "segregation_energy_eV": {"r2SCAN": 0.051, "PBEsol": 0.065, "RPBE": 0.056}}, "sites": [{"height_ang": 0.0, "segregation_energy_eV": {"r2SCAN": 0.079, "PBEsol": 0.088, "RPBE": 0.065}, "r2SCAN": {"without_the_guest": {"stacking": "hexagonal", "neighbours_ang": "6 Au at 2.916, 6 Au at 2.927", "bader_charge_e": 0.0}, "neighbours_ang": "12 Au at 2.871", "move_off_the_site_ang": 0.0, "bader_charge_e": 0.29, "moment_muB": 0.86, "segregation_on_the_coarser_mesh_eV": 0.035}}, {"height_ang": -2.39, "segregation_energy_eV": {"r2SCAN": 0.051, "PBEsol": 0.065, "RPBE": 0.056}, "r2SCAN": {"without_the_guest": {"stacking": "cubic", "neighbours_ang": "9 Au at 2.916, 3 Au at 2.927", "bader_charge_e": 0.0}, "neighbours_ang": "3 Au at 2.860, 6 Au at 2.874, 3 Au at 2.879", "move_off_the_site_ang": 0.01, "bader_charge_e": 0.32, "moment_muB": 1.23, "segregation_on_the_coarser_mesh_eV": 0.028}}, {"height_ang": -4.78, "segregation_energy_eV": {"r2SCAN": 0.006}, "r2SCAN": {"without_the_guest": {"stacking": "cubic", "neighbours_ang": "12 Au at 2.917", "bader_charge_e": 0.0}, "neighbours_ang": "6 Au at 2.866, 6 Au at 2.873", "move_off_the_site_ang": 0.0, "bader_charge_e": 0.31, "moment_muB": 1.07, "segregation_on_the_coarser_mesh_eV": 0.005}}, {"height_ang": -7.16, "role": "the reference", "stands_at_eV": 0.0, "r2SCAN": {"without_the_guest": {"stacking": "cubic", "neighbours_ang": "12 Au at 2.917", "bader_charge_e": 0.0}, "neighbours_ang": "6 Au at 2.865, 6 Au at 2.873", "move_off_the_site_ang": 0.0, "bader_charge_e": 0.31, "moment_muB": 1.06}}], "change_in_the_fault's_energy_for_each_percent_of_those_sites_mJ_per_m2": {"about": "It's an estimate for dilute guests spread at random, with no segregation. One part sums the energies on the 3 atomic planes of Au nearest the fault, and is uncertain by about 0.4, from the reference alone. The other is from the clean fault's energies in the DFT code under biaxial strains of ±2%, as each per cent changes the lattice by −0.066%, taken as alike along all axes.", "r2SCAN": 3.4, "its_parts": {"from_the_sites": 3.9, "from_the_lattice": -0.5}}, "relaxation_volume_at_the_reference_from_the_cell's_pressure_r2SCAN_ang3": -3.5, "clean_fault_r2SCAN": {"energy_mJ_per_m2": 15.0, "expansion_along_the_normal_ang": 0.02, "volume_for_each_site_ang3": 17.57}, "perfect_crystal_r2SCAN": {"space_group": "Fm-3m (225)", "unstrained_cell_to_which_the_indices_refer": {"a_ang": 4.124, "b_ang": 4.124, "c_ang": 4.124, "alpha": 90.0, "beta": 90.0, "gamma": 90.0}, "bulk_modulus_at_fixed_shape_and_sites_GPa": 154}, "structures_r2SCAN": {"about": "The atoms are those nearest the guest, in Å from it, with z along the fault's normal.", "cell_ang": [[8.749, -5.051, 0.0], [0.0, 10.103, 0.0], [0.0, 0.0, 33.4]], "at_a_height_of_0.0_ang": ["Os 0.000 0.000 0.000", "Au 1.428 2.490 0.000", "Au 2.870 -0.009 0.000", "Au -1.443 -2.482 0.000", "Au 1.443 -2.482 0.000", "Au -2.870 -0.009 0.000", "Au -1.428 2.490 0.000", "Au 1.432 0.827 -2.349", "Au 1.432 0.827 2.349", "Au 0.000 -1.653 -2.349", "Au 0.000 -1.653 2.349", "Au -1.432 0.827 -2.349", "Au -1.432 0.827 2.349", "Au -2.950 -1.703 -2.404", "Au -2.950 -1.703 2.404", "Au 2.950 -1.703 -2.404", "Au 2.950 -1.703 2.404", "Au 0.000 3.406 -2.404", "Au 0.000 3.406 2.404", "Au 2.898 3.364 -2.381", "Au 2.898 3.364 2.381", "Au 4.362 0.828 -2.381", "Au 4.362 0.828 2.381", "Au -1.464 -4.191 -2.381", "Au -1.464 -4.191 2.381", "Au 1.464 -4.191 -2.381", "Au 1.464 -4.191 2.381", "Au -4.362 0.828 -2.381", "Au -4.362 0.828 2.381", "Au -2.898 3.364 -2.381"], "at_the_reference": ["Os 0.000 0.000 0.000", "Au 1.433 0.828 -2.338", "Au -1.433 -0.827 2.338", "Au 1.433 -0.827 2.338", "Au 0.000 -1.655 -2.338", "Au 0.000 1.655 2.338", "Au -1.433 0.828 -2.338", "Au 1.437 2.488 0.000", "Au 2.873 0.000 0.000", "Au -1.437 -2.488 0.000", "Au 1.437 -2.488 0.000", "Au -2.873 0.000 0.000", "Au -1.437 2.488 0.000", "Au 2.950 1.703 2.395", "Au -2.950 -1.703 -2.394", "Au 0.000 -3.406 2.395", "Au 2.950 -1.703 -2.394", "Au -2.950 1.703 2.395", "Au 0.000 3.407 -2.394", "Au 2.897 3.364 -2.369", "Au 4.362 0.826 -2.369", "Au -1.465 -4.191 -2.369", "Au 1.465 -4.191 -2.369", "Au -4.362 0.826 -2.369", "Au -2.897 3.364 -2.369", "Au -4.362 -0.826 2.370", "Au -2.897 -3.365 2.370", "Au 2.897 -3.365 2.370", "Au 4.362 -0.826 2.370", "Au -1.465 4.191 2.370"]}, "notes_on_the_results": {"doubts": ["In PBEsol the largest moments at the main sites are 0, 0 and 0 μB, unlike r²SCAN's, so its energies are of another magnetic state.", "In RPBE the largest moments at the main sites are 0, 0 and 0.09 μB, unlike r²SCAN's, so its energies are of another magnetic state."]}, "run_times": ["r²SCAN relaxation of the perfect crystal, in the DFT code (1 atoms): 12 s on 8 vCPUs (AMD EPYC).", "r²SCAN relaxation of a fault, with single points of it and of the perfect crystal, in the DFT code, in which at least one calculation stopped for want of memory (14 atoms): 429 s on 16 vCPUs (AMD EPYC).", "a search of a guest's sites and forms on the learned potential PET-MAD (168 atoms): 48 s on 16 vCPUs (Intel Xeon).", "r²SCAN runs of the wide cell without a guest, in the DFT code, 2 runs (168 atoms): 185 to 431 s each on 16 vCPUs (AMD EPYC, AMD EPYC 9755).", "r²SCAN relaxation and single point of a guest at one site, in the DFT code, 4 runs (168 atoms): 179 to 228 s each on one H100.", "PBEsol search for the perfect crystal's volume, in the DFT code (1 atoms): 5 s on 8 vCPUs (AMD EPYC).", "PBEsol single points on r²SCAN's structures, in the DFT code, 2 runs (168 atoms): 449 to 1,475 s each on 16 vCPUs (AMD EPYC, AMD EPYC 9755).", "PBEsol single points on r²SCAN's structures, in the DFT code (168 atoms): 28 s on one H100.", "RPBE search for the perfect crystal's volume, in the DFT code (1 atoms): 5 s on 8 vCPUs (AMD EPYC).", "RPBE single points on r²SCAN's structures, in the DFT code, 2 runs (168 atoms): 875 to 1,259 s each on 16 vCPUs (AMD EPYC, Intel Xeon).", "RPBE single points on r²SCAN's structures, in the DFT code (168 atoms): 67 s on one H100."]}